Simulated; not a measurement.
{"formula": "LiMnNp2O8", "space_group": "Cmmm", "property": "refractive index and optical absorption", "method": {"name": "r²SCAN by independent particles, moved to HSE06's gap, without excitons, local fields, phonons or spin–orbit coupling", "program": "dft", "known_error": "We have no test on magnets, and in our tests on 54 other crystals with direct gaps over 1.2 eV, it missed the refractive index measured below the gap by 3% on average."}, "notes": ["Spin–orbit coupling, which is left out, splits a partly filled f shell, and may change the gap and this spectrum markedly.", "The onsets share the error of HSE06's gap. We have no test on such magnets, and in our tests on four magnetic dioxides of actinides HSE06 missed the measured gap by 0.3 eV on average.", "The remaining notes are on the crystal's structure and ground state.", "A partly filled 5f shell has several states in r²SCAN, and a calculation can end in one that is up to 0.1 eV per atom above the lowest, with another gap and another ranking of the magnetic orders.", "The ground state's moments on neptunium are the spins alone, without the orbital moments that spin–orbit coupling brings. The real moments on neptunium, and their order, may be quite different, or they may vanish.", "r²SCAN puts the filled 5f levels of neptunium too high and the empty ones too low, so the real gap may be much wider than r²SCAN's, as it was by 1.5 to 2 eV in our tests of three dioxides.", "r²SCAN can choose the wrong magnetic order, or give one to a crystal that really has none."], "caution": "Some of these results are doubtful; see the notes after them.", "structure": {"cell": {"a": 6.471, "b": 6.418, "c": 6.959}, "sites": [["Li", "2a", 0, 0, 0], ["Mn", "2d", 0, 0, 0.5], ["Np", "4l", 0, 0.5, 0.2463], ["O", "4i", 0, 0.3071, 0], ["O", "4j", 0, 0.2897, 0.5], ["O", "8o", 0.2054, 0, 0.2642]], "relaxed_in": "r²SCAN", "starting_structure": "a calculated one from the Alexandria database"}, "values": {"refractive_index_at_long_wavelengths": 2.33, "electronic_permittivity": 5.43, "refractive_index_at_589_nm": 2.45, "refractive_index_at_589_nm_by_polarisation": {"along a": 2.59, "along b": 2.22, "along c": 2.52}, "birefringence_at_long_wavelengths": 0.322, "birefringence_at_589_nm": 0.365, "abbe_number": null, "onset_of_direct_absorption_at_1_per_μm_eV": 2.94, "onset_above_band_gap_eV": 0.59, "onset_of_direct_absorption_at_10_per_μm_eV": 3.72, "direct_absorption_at_589_nm_per_μm": 0, "efficiency_of_an_ideal_solar_cell_0.5_μm_thick_by_direct_absorption_percent": 5.7}, "ground_state": {"method": "r²SCAN", "program": "dft", "energy_above_hull_meV_per_atom": 82, "magnetic_order": "antiferromagnetic"}, "notes_on_the_results": {"notes": ["Every transition is moved up by 1.51 eV, which makes the least direct gap 2.35 eV, as in HSE06. That is also its band gap.", "The transition across r²SCAN's least direct gap is forbidden or nearly so: its Kane energy 2|p|²/m is under 0.01 eV. The first transition at that point whose mean Kane energy is 1 eV or more lies 2.73 eV higher.", "Direct absorption that is under 1 per μm, but can still matter in a thick piece, begins at the least direct gap of 2.35 eV.", "Some polarisation reaches 1 per μm at 2.88 eV, and at 3.08 eV all of them do, a spread of 0.20 eV. By axis, it is first reached at 3.08 eV along a, 3.07 eV along b and 2.88 eV along c.", "Up to 9 eV, the mean ε₂, smoothed by 0.1 eV, has a peak of 7.1 at 5.2 eV.", "The mean index rises by 0.1078 from 656 to 486 nm, for an Abbe number of 13.5, which doesn't count, since the crystal absorbs at or near those wavelengths.", "Sunlight (AM1.5G) offers 8.2 mA/cm² above the band gap of 2.35 eV, of which a film 500 nm thick on a mirror, with no reflection at its front, absorbs 3.0. With only the radiative loss of a perfect absorber with that gap, a film's efficiency would be 5.7%. That is as uncertain as the absorption near the edge.", "The shift exceeds the gap that it corrects, so the strength of the absorption near the edge is uncertain. Where that absorption is strong, the index is uncertain too, even at long wavelengths. In a magnet one shift for all transitions is crude, and those within an ion's own shell, which colour many such crystals, are missing. With Np, spin–orbit coupling could lower the edge by anything from almost nothing to about 1.2 eV, and no value from this spectrum is corrected for that. If p, d or f levels of Np form a band edge, spin–orbit coupling mixes them, which can brighten a weak or forbidden transition, though not one that parity forbids, and can shrink the spread between polarisations. r²SCAN misplaces the f levels of Np, so the transitions from or to them are unreliable."]}, "run_times": {"this_property": ["HSE06 single point with band energies, 2 runs (24 atoms, 36 k-points, bands at 6 k-points, spin-polarised): 7.0 to 9.8 min each on 16 vCPUs (Intel Xeon).", "PBEsol+U single point, 2 runs (24 atoms, 16 k-points, spin-polarised): 18 to 22 s each on 4 vCPUs (Intel Xeon).", "PBEsol+U search for the lowest filling of the orbitals (24 atoms, 16 k-points, spin-polarised, light settings): 2.1 min on 4 vCPUs (Intel Xeon).", "r²SCAN single point with independent-particle optics, 2 runs (24 atoms, 128 k-points, spin-polarised): 38 s (1 k-point for the optics, 89 empty bands) and 14 min (124 empty bands, k·p interpolation between the k-points) on 16 vCPUs (Intel Xeon).", "Together these used 8.5 vCPU-hours."]}}